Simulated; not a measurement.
{"formula": "Mo2O2(PO4)(P2O7)", "space_group": "C2/c", "property": "magnetic ground state among collinear orders", "method": {"name": "r²SCAN+U (U = 2.7 eV on Mo)", "program": "dft", "known_error": "On oxides and halides with a U in our tests, it told rightly whether a magnet has a net moment or is an antiferromagnet in 158 of 184, missed measured ordered moments by 0.3 μB on average, and gave an order to 10 of 11 that really have none. Its competing phases and elements may have used any of our builds. Put on one zero, their energies agreed within 0.13 meV per atom in nine of ten, but about one magnetic run in fifty ended in another state."}, "notes": ["The moments are spins alone, and a site's is that within a sphere whose radius is about 0.4 of its atom's shortest bond.", "A label such as O2 counts that element's sites, in the structure's order."], "caution": "Some of these results are doubtful; see the notes after them.", "values": {"magnetic_order": "ferromagnetic", "kind_of_order_is_decided_in_this_method": false, "net_moment_μB_per_formula_unit": 1.0, "magnetisation_T": 0.041, "site_moments_μB": {"Mo": 0.27, "O2": -0.03, "O6": -0.07}, "list_of_orders": [{"order": "parallel spins", "energy_meV_per_magnetic_atom": 0}, {"order": "spins opposed in none of the Mo–Mo pairs at 4.72 Å, none at 5.04 Å, none at 5.19 Å and all at 5.60 Å", "energy_meV_per_magnetic_atom": 0.1}, {"order": "spins opposed in none of the Mo–Mo pairs at 4.72 Å, none at 5.04 Å, all at 5.19 Å and half at 5.60 Å", "energy_meV_per_magnetic_atom": 0.4}, {"order": "spins opposed in all of the Mo–Mo pairs at 4.72 Å, none at 5.04 Å, all at 5.19 Å and all at 5.60 Å", "energy_meV_per_magnetic_atom": 3.1}]}, "structure": {"cell": {"a": 10.637, "b": 14.783, "c": 8.86, "beta": 125.79}, "sites": [["Mo", "8f", 0.2461, 0.0917, 0.1707], ["P", "4e", 0, 0.0078, 0.25], ["P", "8f", 0.0522, 0.2867, 0.9359], ["O", "4e", 0, 0.7668, 0.25], ["O", "8f", 0.066, 0.0511, 0.9223], ["O", "8f", 0.0936, 0.3361, 0.6104], ["O", "8f", 0.1136, 0.2192, 0.0877], ["O", "8f", 0.1285, 0.0671, 0.2735], ["O", "8f", 0.1564, 0.4953, 0.2697], ["O", "8f", 0.1716, 0.3562, 0.9651]], "relaxed_in": "r²SCAN+U (U = 2.7 eV on Mo)", "starting_structure": "a calculated one from the Materials Project"}, "ground_state": {"method": "r²SCAN+U", "program": "dft", "energy_above_hull_meV_per_atom": 21}, "notes_on_the_results": {"notes": ["By their coarse meshes of k-points, the list's energies can be several meV off.", "The crystal lies 21 meV per atom above another structure of this formula, one from the Materials Project in space group P2_1/c.", "The magnetic order is undecided, since the lowest states are too close to rank with confidence. One of them has opposed spins and no net moment, and the values are for another.", "This is the lowest state found from 13 collinear starts. The list's distances and energies, per Mo, are from rougher runs with fewer k-points, on the structure relaxed from parallel spins. With the full k-points, and relaxed only where that promised a gain, the best other state lies 0.1 meV per Mo higher. The list leaves out further states, from +3.2 up.", "The electrons with a U may settle in several states, and this is the lowest that a search found in this cell.", "Where a spin is spread over several atoms, as here, the gap in r²SCAN+U was mostly from a tenth to nearly all of HSE06's in our tests."]}}